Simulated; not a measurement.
{"formula": "Sr4Zr3O10", "space_group": "I4/mmm", "property": "phonon spectrum", "method": {"name": "harmonic phonons by finite displacements in r²SCAN", "program": "Our DFT code for the forces and phonopy 4.13 for the interpolation, with our own scripts for the force constants and sums", "known_error": "In our tests of r²SCAN, 11 of 136 crystals with a measured structure had an imaginary mode, and in 7 crystals whose lowest mode was at 20i to 73i cm⁻¹, VASP's lay within 9 cm⁻¹ of it."}, "notes": ["The force constants are from frozen waves at 4 distinct wavevectors, on a superlattice that is at least 8 Å across.", "The LO–TO splitting is from Born charges and ε∞ found by perturbation theory in our DFT code with r²SCAN.", "The zone's boundary is listed only where a wave doubles the cell.", "The dispersion's lines are in the reciprocal axes of the conventional cell, and run from Γ up to the wave that doubles the primitive cell. A point with * is interpolated, which is least sure for the lowest branches, and can make a real mode imaginary. At ζ = 0 the longitudinal modes have their shift for that direction. On a superlattice under 10 Å across, a low mode with * can be off by half or more, as one was in our test of HfVGe.", "A negative frequency is an imaginary one.", "Wavevectors q are in the reciprocal axes of the conventional cell.", "The remaining notes are on the crystal's structure and ground state.", "The gap in r²SCAN is typically 20 to 30% too narrow, by our tests."], "caution": "Some of these results are doubtful; see the notes after them.", "values": {"has_imaginary_modes": true, "most_imaginary_frequency_cm-1": -176, "most_imaginary_at": "q = (1/2, 1/2, 0)", "highest_frequency_cm-1": 851, "optical_frequencies_at_gamma_cm-1": [-49, -49, 26, 26, 41, 41, 50, 50, 78, 78, 86, 86, 95, 131, 136, 136, 145, 154, 164, 168, 168, 173, 173, 187, 195, 200, 200, 200, 210, 213, 213, 216, 216, 235, 235, 258, 394, 414, 520, 566, 566, 570, 570, 573, 573, 616, 722, 762], "frequencies_at_zone_boundary_cm-1": {"q = (1/2, 1/2, 0)": [-176, -158, -148, -139, -138, -118, -77, -61, -28, -14, -10, 72, 74, 74, 78, 95, 116, 126, 134, 143, 177, 180, 186, 216, 232, 281, 289, 289, 315, 319, 341, 341, 353, 353, 372, 372, 373, 373, 374, 386, 391, 508, 517, 560, 586, 614, 617, 620, 833, 838, 851], "q = (1/2, 0, 1/2)": [-141, -68, 38, 45, 50, 57, 58, 76, 77, 83, 95, 100, 101, 109, 119, 130, 141, 142, 156, 182, 185, 188, 189, 192, 200, 206, 212, 218, 232, 238, 248, 252, 252, 292, 309, 340, 348, 374, 384, 413, 425, 524, 535, 557, 561, 564, 576, 601, 788, 796, 815], "q = (0, 0, 1)": [-45, -45, 23, 23, 35, 35, 39, 39, 53, 53, 70, 70, 74, 86, 87, 87, 134, 144, 144, 145, 145, 145, 154, 183, 183, 186, 196, 199, 200, 202, 202, 202, 213, 213, 221, 221, 230, 230, 375, 397, 414, 566, 566, 570, 570, 573, 573, 616, 685, 754, 762]}, "dispersion_cm-1": {"(ζ, 0, 0)": {"ζ = 0": [-49, 0, 0, 0, 26, 26, 31, 41, 50, 50, 76, 78, 86, 86, 95, 123, 131, 136, 145, 145, 154, 164, 168, 169, 173, 173, 187, 195, 200, 200, 202, 210, 213, 216, 216, 235, 235, 258, 366, 394, 414, 520, 566, 566, 570, 570, 573, 616, 722, 750, 762], "ζ = 1/2*": [-141, -68, 36, 45, 50, 57, 59, 77, 79, 83, 87, 95, 107, 119, 122, 123, 138, 142, 164, 170, 185, 188, 192, 192, 202, 206, 211, 224, 232, 238, 243, 252, 252, 298, 303, 342, 346, 373, 384, 413, 425, 524, 535, 557, 561, 564, 576, 601, 788, 797, 815], "ζ = 1": [-45, -45, 23, 23, 35, 35, 39, 39, 53, 53, 70, 70, 74, 86, 87, 87, 134, 144, 144, 145, 145, 145, 154, 183, 183, 186, 196, 199, 200, 202, 202, 202, 213, 213, 221, 221, 230, 230, 375, 397, 414, 566, 566, 570, 570, 573, 573, 616, 685, 754, 762]}, "(ζ, ζ, 0)": {"ζ = 0": [-49, 0, 0, 0, 26, 26, 31, 41, 50, 50, 76, 78, 86, 86, 95, 123, 131, 136, 145, 145, 154, 164, 168, 169, 173, 173, 187, 195, 200, 200, 202, 210, 213, 216, 216, 235, 235, 258, 366, 394, 414, 520, 566, 566, 570, 570, 573, 616, 722, 750, 762], "ζ = 1/4*": [-64, -53, -47, -46, 39, 43, 55, 59, 63, 66, 74, 80, 83, 83, 98, 101, 102, 109, 111, 143, 146, 157, 188, 200, 216, 238, 241, 242, 255, 257, 267, 272, 277, 291, 306, 325, 330, 343, 377, 401, 402, 509, 552, 565, 588, 589, 590, 591, 783, 786, 803], "ζ = 1/2": [-176, -158, -148, -139, -138, -118, -77, -61, -28, -14, -10, 72, 74, 74, 78, 95, 116, 126, 134, 143, 177, 180, 186, 216, 232, 281, 289, 289, 315, 319, 341, 341, 353, 353, 372, 372, 373, 373, 374, 386, 391, 508, 517, 560, 586, 614, 617, 620, 833, 838, 851]}, "(0, 0, ζ)": {"ζ = 0": [-49, -49, 0, 0, 0, 26, 26, 41, 41, 50, 50, 78, 78, 86, 86, 126, 131, 136, 136, 154, 161, 164, 168, 168, 173, 173, 187, 195, 200, 200, 200, 213, 213, 214, 216, 216, 235, 235, 377, 394, 415, 566, 566, 570, 570, 573, 573, 616, 685, 754, 762], "ζ = 1/2*": [-47, -47, 20, 20, 25, 25, 41, 42, 42, 50, 50, 75, 75, 87, 87, 112, 135, 138, 138, 147, 154, 156, 156, 180, 180, 183, 187, 196, 199, 201, 201, 211, 213, 213, 218, 218, 233, 233, 376, 396, 414, 566, 566, 570, 570, 573, 573, 616, 685, 754, 762], "ζ = 1": [-45, -45, 23, 23, 35, 35, 39, 39, 53, 53, 70, 70, 74, 86, 87, 87, 134, 144, 144, 145, 145, 145, 154, 183, 183, 186, 196, 199, 200, 202, 202, 202, 213, 213, 221, 221, 230, 230, 375, 397, 414, 566, 566, 570, 570, 573, 573, 616, 685, 754, 762]}}, "density_of_states": {"bin_width_cm-1": 50, "percent_of_modes": [6, 15, 11, 10, 9, 8, 6, 5, 3, 0, 3, 9, 1, 0, 0, 3, 2, 0], "percent_imaginary": 6.7}, "mean_frequency_cm-1": null, "zero_point_energy_meV_per_atom": null, "vibrational_entropy_J_per_K_mol_atoms": null, "isochoric_heat_capacity_J_per_K_mol_atoms": null}, "structure": {"cell": {"a": 4.142, "c": 29.234}, "sites": [["Sr", "4e", 0, 0, 0.2958], ["Sr", "4e", 0, 0, 0.4302], ["Zr", "2a", 0, 0, 0], ["Zr", "4e", 0, 0, 0.1428], ["O", "4c", 0, 0.5, 0], ["O", "4e", 0, 0, 0.071], ["O", "4e", 0, 0, 0.2138], ["O", "8g", 0, 0.5, 0.1413]], "relaxed_in": "r²SCAN", "starting_structure": "a calculated one from the Alexandria database"}, "ground_state": {"method": "r²SCAN", "program": "our DFT code", "energy_above_hull_meV_per_atom": 40, "magnetic_order": "none"}, "notes_on_the_results": {"notes": ["There are imaginary modes at 4 of the 4 wavevectors that were calculated. The lowest calculated mode is 176i cm⁻¹ at q = (1/2, 1/2, 0). It has 100% of its kinetic energy on O, and moves the atoms mostly perpendicular to c. O moves furthest. So the crystal would distort at 0 K, unless zero-point motion prevents it. Heat can make such a structure stable, which harmonic phonons can't show.", "The optical frequencies at Γ are without the shift of the longitudinal modes, which takes none above the highest.", "The sums over the modes don't count as values, since they need every mode to be real. With every imaginary mode, which is 6.7% of all, taken as a real one of the same size, the sums over the zone give a mean frequency of 269 cm⁻¹, a zero-point energy of 50.1 meV per atom, and at 298 K an entropy of 29.6 and a heat capacity of 20.9 J/(K·mol of atoms). The lowest gap in the spectrum runs from 425 to 508 cm⁻¹.", "The remaining notes are on the crystal's structure and ground state.", "Another structure of this formula, one from the Materials Project in space group Pbca, lies 35 meV per atom below the crystal."]}, "run_times": {"this_property": ["Our DFT code, r²SCAN single point, 17 runs (17 atoms, 72 k-points): 13 to 40 s each on 4 vCPUs (AMD EPYC), summing to 9.2 min.", "Our DFT code, r²SCAN single point, 35 runs (34 atoms, 36 k-points): 12 to 21 s each on 16 vCPUs (AMD EPYC), summing to 11 min.", "Our DFT code, r²SCAN DFPT permittivity and Born charges with their ground state (17 atoms, 49 k-points, further k-points of its own for the field's response): 15 s on 16 vCPUs (AMD EPYC).", "phonopy, phonon spectrum and thermal properties from given force constants (17 atoms): 11 s on 4 vCPUs (Intel Xeon).", "phonopy, phonon density of states from given force constants (17 atoms): 4 s on 4 vCPUs (Intel Xeon).", "phonopy, phonon dispersion from given force constants (17 atoms): 2 s on 4 vCPUs (Intel Xeon).", "Together these used 3.6 vCPU-hours."]}}